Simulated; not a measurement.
{"formula": "Ba2Cu3O5", "space_group": "Immm", "property": "surface energy and work function", "of": {"face": "(0 1 1)", "terminations": ["O, with Cu at 0.13 Å beneath it as cut", "Ba, with O at 0.43 Å beneath it as cut"]}, "method": {"name": "r²SCAN on a slab", "program": "dft", "known_error": "In our r²SCAN tests on four faces of Fe and Ni, work functions were 0.25 to 1.0 eV too low, and Fe's mean surface energy matched measurement; other magnets' are untested."}, "notes": ["The slab was started in the crystal's magnetic order, and no other was tried at the face.", "The surface stress is rough: in our test on one face of a metal, it went from 0.8 to 1.9 N/m with the mesh and the thickness.", "The moments are sizes, for each element's outermost atoms, however deep those lie. Each is within a sphere whose radius is about 0.4 of its atom's shortest bond, so a change in that bond at the face changes the value by that alone.", "The cut breaks 16.9 Ba–O (2.74 to 3.13 Å) and 8.5 Cu–O (1.99 to 2.03 Å) bonds per nm², for the two new faces together.", "The slab's two sides differ, so its energy and stress are their means, and any pair of numbers is in the order of the terminations.", "The slab is bare and stoichiometric. A learned potential (PET-OMat) chose its cut and starting positions, from which r²SCAN relaxed it, with its middle held. A reconstruction may have been missed, and no other thickness was tried.", "The remaining notes are on the crystal's structure and ground state.", "Without a U, r²SCAN can turn an insulating oxide or halide with moments into a metal.", "r²SCAN can give a metal moments that are too large, or that the real one lacks, and can choose the wrong order."], "caution": "Some of these results are doubtful; see the notes after them.", "structure": {"cell": {"a": 3.775, "b": 3.98, "c": 18.369}, "sites": [["Ba", "4i", 0, 0, 0.3907], ["Cu", "2a", 0, 0, 0], ["Cu", "4i", 0, 0, 0.2216], ["O", "2d", 0.5, 0, 0.5], ["O", "4i", 0, 0, 0.103], ["O", "4j", 0.5, 0, 0.2547]], "relaxed_in": "r²SCAN", "starting_structure": "a calculated one from the Open Quantum Materials Database", "slab": {"atoms": 40, "thickness_A": 15.6, "surface_cell": {"a": 3.77, "b": 9.58, "gamma": 78.6}}}, "values": {"mean_surface_energy_J_per_m2": 0.98, "work_function_eV": [5.65, 1.59], "mean_tensile_surface_stress_averaged_over_directions_N_per_m": 2.0, "outer_atoms_move_out_from_slab_middle_A": [{"O": -0.39}, {"Ba": -0.2}], "moment_within_spheres_of_topmost_atoms_μB": [{"Cu": 0.03}, {"Cu": 0.08}], "their_moment_within_spheres_in_the_crystal_μB": [{"Cu": 0.47}, {"Cu": 0.47}]}, "ground_state": {"method": "r²SCAN", "program": "dft", "energy_above_hull_meV_per_atom": 53, "magnetic_order": "antiferromagnetic"}, "notes_on_the_results": {"notes": ["Those differ slightly, which adds to the error of any difference between the runs, and can by itself fail a check.", "Relaxing moves O atoms by up to 1.6 Å, so the values are of a face that has rearranged, and may no longer end as it was cut.", "Another cut of this face gives 0.9 J/m², as the mean of its two sides.", "The remaining notes are on the crystal's structure and ground state.", "Another structure of this formula, one built by analogy in space group Cmmm, lies 24 meV per atom below the crystal."]}, "run_times": {"this_property": ["The learned potential PET-OMat, first guess at the structure, which DFT may not use (20 atoms): 7 s on 4 vCPUs (AMD EPYC).", "The learned potential PET-OMat, screening and relaxations of candidate slabs, 4 runs: from 63 s (at most 96 atoms, 1 face) to 4.9 min (at most 96 atoms, 10 faces) on 16 vCPUs, summing to 12 min.", "r²SCAN relaxation in a fixed cell, 3 runs (spin-polarised, cell with vacuum, 6 steps): from 3.5 min (60 atoms, 20 k-points) to 5.9 min (40 atoms, 40 k-points) on 16 vCPUs, summing to 14 min.", "r²SCAN single point, 8 runs (spin-polarised): from 3.1 min (20 atoms, 756 k-points) to 15 min (80 atoms, 48 k-points, cell with vacuum) on 16 vCPUs (Intel Xeon), summing to 56 min.", "r²SCAN relaxation in a fixed cell, with its SCF unconverged (80 atoms, 20 k-points, spin-polarised, cell with vacuum): 94 min on 16 vCPUs (Intel Xeon).", "r²SCAN relaxation in a fixed cell (80 atoms, 20 k-points, spin-polarised, cell with vacuum, 11 steps): 8.1 h on 32 vCPUs (Intel Xeon).", "Together these used 306 vCPU-hours.", "These runs were for 4 cuts of its faces together."]}}